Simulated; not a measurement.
{"material": "amorphous SiO₂/largely crystalline HfO₂ with an oxide layer of 50% Dy and 50% Pa", "family": "dipole layers between amorphous silica and largely crystalline hafnia", "design": {"dopant": "Dy", "codopant": "Pa", "share": 50}, "added_cations_1e14_per_cm2": {"Dy": 3.63, "Pa": 3.63}, "method": "Learned potentials made this structure. NEP89 quenched the two films, and PET-MAD relaxed them, and then, with every mass set to 25 u, melted the middle of the stack at 5000 K, held it at 3200 K for 4.5 ps, cooled it to 1400 K in 9 ps and then to 100 K, and relaxed it. r²SCAN in our DFT code at 500 eV (PAW, Γ point, dipole correction) then relaxed it for up to 12 steps, towards 0.12 eV/Å. Atoms tagged 0 stayed where the potentials put them, and those tagged 2 moved as one body. The undoped stacks' and crystalline oxides' values were calculated beforehand in our DFT code, with the same PAW files. A threshold shift is the vacuum step of a blank, which is the same stack with a layer of HfO₂, less this stack's. The learned potential is poor for open 4f shells, so it melted Y in place of Dy, and only the DFT relaxation tells the two apart. There Dy is trivalent, with its 4f electrons held in the core, so their levels are left out of the gap.", "check_against_measurements": "This method missed its check: for six elements, differences between mean shifts were 0.32 V off, where 0.25 was allowed and predicting no change gives 0.44. That supports a large change's direction, and not its size. The other quantities are unchecked. Measured with Dy alone, in other stacks: about −0.25 V from a 1 nm cap, of which an unknown share reached the interface (Van Elshocht et al., Journal of Vacuum Science and Technology B 27, 209, 2009). No measured shift was compared for Pa.", "limits": "There is no silicon channel, gate metal or fixed charge, and the layer was put at the interface by hand. The potentials have no explicit long-range electrostatics. PET-MAD's energies favour large dipoles more than r²SCAN's do, so it probably exaggerates differences between layers. The slab's free faces can set its gap. The melt's height is fixed by an assumed volume for each oxide, which the added thickness mostly repeats.", "note": "This is one small glass. Its step scatters from glass to glass by 0.6 to 1.2 V, depending on the layer, so only the mean of many is a prediction. A state's shares are as our DFT code divides it among the atoms, and another division would give other shares.", "caution": "Some of these results are doubtful; see the notes after them.", "zero_of_the_shifts": "The blank only adds HfO₂ to HfO₂, which should shift nothing, yet its vacuum step lies 0.26 ± 0.05 V from that of the stack with no layer, for an unknown cause. So the zero of these shifts is unsure by about that much, and those from the blank were mostly more negative than the measured ones. This layer's mean shift is negative from the blank and positive from the stack with no layer, so the calculation doesn't show which way it moves a threshold.", "threshold_shift_of_all_cells_V": {"mean": -0.192, "standard_error": 0.068, "cells": 128, "mean_from_the_stack_with_no_layer": 0.073}, "r2SCAN": {"vacuum_step_hafnia_less_silica_eV": -1.455, "slab_gap_eV": 2.473, "highest_filled_state_shares": {"O": 0.95, "Si": 0.03, "Hf": 0.0, "Pa": 0.01, "Dy": 0.01}, "lowest_empty_state_shares": {"O": 0.11, "Si": 0.0, "Hf": 0.02, "Pa": 0.88, "Dy": 0.0}, "threshold_shift_V": -0.4, "largest_force_left_eV_per_angstrom": 0.071, "dopants": {"Dy": {"effective_coordination_number": 4.76, "oxygen_bond_angstrom": 2.225, "share_of_its_oxygens_on_Si": 0.56, "share_of_its_oxygens_on_Hf": 0.44}, "Pa": {"effective_coordination_number": 5.74, "oxygen_bond_angstrom": 2.199, "share_of_its_oxygens_on_Si": 0.06, "share_of_its_oxygens_on_Hf": 0.83}}, "Si_O_Si_bridges": 42, "oxygens_on_one_Si": 12, "O_O_bonds": 0}, "structure_from_the_learned_potentials": {"cell_angstrom": [10.5, 10.5, 29.0], "elements": "O O O O O O O O O O Si O O Si O Si O Si Si Si O O Si O Si Si O O O O O O O O O Si Si Si Si O O O O Si Si Si Si O O O O O O Si O Si Si Si O Si Si O O O Si O O O O O O O Hf O O Hf O O O Hf Hf O Hf O Hf Hf Hf Hf O Hf O O Hf O O O Hf Hf Hf O O O O O O O O O O O O Hf Hf O Hf Hf O O O Hf O O Hf O O O O O Hf O O O O O O Hf O O Hf O O O O Hf O Pa O Pa O O O Dy Pa O Dy Pa O O O O Dy O Dy O O O O O", "tags": "000000101001100110010111001110000001011111110011010100101011101010111111111211222211112211212122112222211112221211221211111121212122122122112222111111111111111111111111", "positions_angstrom": [[5.554, 1.892, 6.069], [6.562, 4.452, 5.561], [10.26, 9.547, 7.507], [0.335, 1.472, 8.625], [4.855, 10.169, 7.434], [3.696, 0.195, 5.093], [8.321, 5.603, 11.471], [0.95, 10.071, 5.18], [0.898, 8.721, 12.347], [6.982, 8.707, 7.535], [5.445, 3.518, 6.363], [3.23, 7.578, 13.267], [7.757, 3.126, 12.289], [2.313, 3.588, 5.997], [0.058, 5.784, 7.772], [3.49, 7.297, 9.492], [1.183, 5.119, 12.757], [0.138, 5.9, 6.158], [1.889, 1.726, 8.229], [4.181, 8.186, 12.169], [4.656, 7.613, 8.339], [2.005, 7.151, 8.865], [3.744, 0.725, 16.657], [7.956, 3.802, 9.627], [2.177, 0.62, 5.553], [10.296, 10.442, 8.835], [3.986, 4.045, 14.69], [2.202, 0.438, 11.819], [7.129, 0.242, 11.613], [8.821, 9.131, 5.476], [3.919, 3.954, 5.906], [5.776, 3.847, 7.953], [0.394, 7.495, 5.808], [2.238, 0.575, 7.162], [6.264, 9.827, 5.293], [5.645, 0.478, 12.372], [7.304, 8.705, 5.921], [2.985, 1.668, 11.168], [0.719, 6.2, 9.216], [9.202, 7.308, 13.077], [8.728, 10.446, 9.416], [6.264, 5.736, 9.821], [3.58, 8.44, 10.652], [1.075, 4.189, 11.418], [7.601, 5.665, 6.003], [6.919, 4.729, 8.757], [7.609, 9.743, 10.36], [4.911, 9.576, 12.606], [7.612, 5.646, 7.626], [3.815, 5.928, 10.294], [9.173, 5.46, 5.557], [10.049, 0.459, 12.035], [2.057, 3.175, 7.545], [10.387, 9.056, 5.964], [0.74, 9.791, 9.956], [5.102, 0.3, 5.949], [5.236, 5.714, 11.073], [5.566, 8.991, 8.299], [1.293, 4.879, 9.978], [0.815, 10.088, 11.576], [8.501, 4.016, 11.168], [7.103, 7.134, 5.466], [5.473, 7.097, 12.008], [1.957, 2.213, 5.131], [9.041, 7.074, 11.466], [1.336, 4.87, 5.647], [6.114, 9.532, 9.72], [8.117, 8.316, 10.931], [2.235, 3.039, 11.757], [10.213, 6.899, 10.302], [2.851, 1.684, 9.548], [4.557, 1.527, 11.678], [1.229, 9.631, 17.298], [5.22, 7.04, 15.832], [3.663, 1.195, 18.197], [1.359, 7.166, 22.375], [8.472, 0.534, 15.424], [6.882, 9.309, 17.512], [8.359, 5.801, 23.85], [10.109, 4.501, 23.479], [4.862, 1.917, 22.378], [4.862, 5.798, 23.847], [9.634, 1.912, 16.242], [0.702, 2.258, 20.072], [10.019, 0.527, 19.738], [5.0, 8.197, 17.555], [6.607, 9.75, 23.477], [6.612, 4.505, 23.477], [7.875, 4.323, 19.728], [6.462, 5.749, 19.856], [6.608, 8.278, 22.085], [10.276, 0.576, 17.67], [1.358, 1.916, 22.379], [10.303, 8.268, 18.076], [1.358, 8.606, 23.9], [8.357, 0.548, 23.854], [4.213, 5.214, 16.33], [8.305, 8.004, 18.447], [10.107, 9.752, 23.478], [3.11, 3.027, 22.093], [10.109, 3.028, 22.091], [8.356, 8.607, 23.897], [4.863, 3.358, 23.904], [2.166, 5.598, 15.738], [1.991, 7.326, 20.16], [4.735, 6.938, 20.319], [3.439, 3.989, 17.759], [4.856, 0.548, 23.849], [10.109, 8.277, 22.087], [3.109, 8.279, 22.087], [5.013, 9.45, 19.501], [8.359, 7.166, 22.372], [3.217, 5.566, 19.618], [6.617, 1.392, 17.943], [4.858, 7.166, 22.373], [3.11, 4.501, 23.48], [9.28, 5.927, 18.169], [1.36, 5.797, 23.848], [6.012, 4.321, 17.122], [4.958, 2.761, 18.391], [6.955, 5.302, 14.458], [8.518, 1.827, 20.263], [6.53, 0.346, 16.081], [1.222, 5.031, 19.045], [8.36, 3.358, 23.904], [8.392, 9.758, 19.623], [10.106, 5.749, 21.892], [2.244, 0.471, 16.122], [8.359, 1.915, 22.379], [2.948, 8.845, 17.999], [1.358, 3.355, 23.907], [3.102, 0.5, 21.893], [5.236, 1.784, 20.212], [3.109, 5.75, 21.893], [10.105, 0.499, 21.894], [2.987, 9.102, 20.009], [4.859, 8.606, 23.901], [6.606, 0.5, 21.893], [6.524, 0.289, 19.662], [6.79, 9.245, 14.665], [1.356, 0.547, 23.852], [6.611, 5.75, 21.89], [6.612, 3.028, 22.09], [3.108, 9.753, 23.478], [3.705, 6.518, 17.922], [8.073, 4.892, 16.497], [9.531, 3.306, 17.701], [0.72, 6.361, 17.225], [1.046, 8.135, 15.885], [0.201, 2.326, 14.682], [4.91, 4.391, 19.785], [1.153, 7.271, 13.756], [9.875, 3.942, 19.726], [1.323, 10.052, 19.562], [5.889, 3.459, 13.715], [7.016, 7.365, 14.283], [6.534, 6.875, 18.211], [8.136, 7.126, 16.087], [4.662, 9.859, 16.366], [10.074, 3.552, 11.338], [8.676, 1.377, 13.253], [8.032, 3.052, 15.432], [1.811, 3.825, 14.434], [4.872, 1.762, 16.043], [10.103, 5.255, 15.739], [5.26, 4.432, 11.97], [8.089, 7.114, 20.255], [6.223, 1.2, 13.72]]}, "structure_after_r2SCAN": {"cell_angstrom": [10.5, 10.5, 29.0], "elements": "O O O O O O O O O O Si O O Si O Si O Si Si Si O O Si O Si Si O O O O O O O O O Si Si Si Si O O O O Si Si Si Si O O O O O O Si O Si Si Si O Si Si O O O Si O O O O O O O Hf O O Hf O O O Hf Hf O Hf O Hf Hf Hf Hf O Hf O O Hf O O O Hf Hf Hf O O O O O O O O O O O O Hf Hf O Hf Hf O O O Hf O O Hf O O O O O Hf O O O O O O Hf O O Hf O O O O Hf O Pa O Pa O O O Dy Pa O Dy Pa O O O O Dy O Dy O O O O O", "tags": "000000101001100110010111001110000001011111110011010100101011101010111111111211222211112211212122112222211112221211221211111121212122122122112222111111111111111111111111", "positions_angstrom": [[5.554, 1.892, 6.069], [6.562, 4.452, 5.561], [10.26, 9.547, 7.507], [0.335, 1.472, 8.625], [4.855, 10.169, 7.434], [3.696, 0.195, 5.093], [8.394, 5.601, 11.376], [0.95, 10.071, 5.18], [0.934, 8.7, 12.222], [6.982, 8.707, 7.535], [5.445, 3.518, 6.363], [3.258, 7.587, 13.19], [7.762, 3.14, 12.21], [2.313, 3.588, 5.997], [0.058, 5.784, 7.772], [3.512, 7.282, 9.481], [1.182, 5.091, 12.615], [0.138, 5.9, 6.158], [1.889, 1.726, 8.229], [4.213, 8.214, 12.116], [4.656, 7.613, 8.339], [2.056, 7.114, 8.813], [3.836, 0.722, 16.248], [7.97, 3.779, 9.57], [2.177, 0.62, 5.553], [10.296, 10.442, 8.835], [3.981, 4.005, 14.451], [2.312, 0.386, 11.756], [7.19, 0.239, 11.534], [8.821, 9.131, 5.476], [3.919, 3.954, 5.906], [5.776, 3.847, 7.953], [0.394, 7.495, 5.808], [2.238, 0.575, 7.162], [6.264, 9.827, 5.293], [5.707, 0.476, 12.276], [7.304, 8.705, 5.921], [3.05, 1.647, 11.117], [0.779, 6.175, 9.167], [9.3, 7.289, 12.954], [8.735, 10.434, 9.378], [6.275, 5.73, 9.825], [3.596, 8.452, 10.61], [1.087, 4.122, 11.313], [7.601, 5.665, 6.003], [6.919, 4.729, 8.757], [7.629, 9.714, 10.304], [4.944, 9.601, 12.541], [7.612, 5.646, 7.626], [3.826, 5.927, 10.318], [9.173, 5.46, 5.557], [10.159, 0.474, 11.814], [2.057, 3.175, 7.545], [10.387, 9.056, 5.964], [0.835, 9.76, 9.847], [5.102, 0.3, 5.949], [5.255, 5.714, 11.081], [5.566, 8.991, 8.299], [1.322, 4.824, 9.892], [0.921, 10.064, 11.458], [8.524, 4.008, 11.093], [7.103, 7.134, 5.466], [5.516, 7.134, 11.957], [1.957, 2.213, 5.131], [9.119, 7.064, 11.353], [1.336, 4.87, 5.647], [6.118, 9.515, 9.717], [8.15, 8.286, 10.86], [2.248, 2.993, 11.701], [10.298, 6.905, 10.239], [2.895, 1.683, 9.507], [4.633, 1.546, 11.606], [1.36, 9.652, 16.903], [5.3, 7.008, 15.492], [3.719, 1.158, 17.794], [1.484, 7.025, 21.943], [8.599, 0.474, 15.107], [6.946, 9.302, 17.249], [8.484, 5.659, 23.419], [10.234, 4.36, 23.048], [4.987, 1.776, 21.946], [4.987, 5.656, 23.415], [9.714, 1.88, 15.938], [0.843, 2.152, 19.672], [10.135, 0.391, 19.342], [5.087, 8.171, 17.177], [6.732, 9.609, 23.045], [6.737, 4.363, 23.046], [7.932, 4.266, 18.799], [6.585, 5.633, 19.434], [6.733, 8.136, 21.653], [10.393, 0.559, 17.312], [1.483, 1.774, 21.947], [10.396, 8.329, 17.738], [1.483, 8.465, 23.468], [8.482, 0.407, 23.422], [4.262, 5.223, 16.022], [8.413, 7.95, 18.07], [10.232, 9.61, 23.046], [3.235, 2.886, 21.662], [10.234, 2.886, 21.66], [8.481, 8.466, 23.465], [4.988, 3.216, 23.472], [2.241, 5.637, 15.471], [2.065, 7.221, 19.724], [4.859, 6.809, 19.911], [3.493, 3.981, 17.481], [4.981, 0.407, 23.418], [10.234, 8.136, 21.656], [3.234, 8.137, 21.656], [5.067, 9.344, 19.126], [8.484, 7.024, 21.941], [3.344, 5.42, 19.241], [6.72, 1.356, 17.563], [4.983, 7.024, 21.941], [3.235, 4.36, 23.048], [9.514, 5.969, 17.897], [1.485, 5.655, 23.416], [6.007, 4.252, 16.678], [5.048, 2.699, 18.009], [7.157, 5.264, 14.332], [8.712, 1.838, 19.82], [6.642, 0.345, 15.703], [1.31, 4.9, 18.782], [8.485, 3.217, 23.472], [8.483, 9.694, 19.286], [10.232, 5.607, 21.46], [2.345, 0.475, 15.68], [8.484, 1.774, 21.948], [3.032, 8.797, 17.589], [1.484, 3.214, 23.475], [3.227, 0.358, 21.461], [5.342, 1.653, 19.798], [3.234, 5.609, 21.462], [10.23, 0.358, 21.462], [3.071, 8.999, 19.62], [4.984, 8.464, 23.469], [6.731, 0.358, 21.462], [6.595, 0.155, 19.209], [6.916, 9.168, 14.426], [1.481, 0.406, 23.42], [6.736, 5.608, 21.458], [6.737, 2.887, 21.658], [3.233, 9.612, 23.046], [3.779, 6.499, 17.603], [8.176, 4.853, 16.368], [9.857, 3.34, 17.327], [0.861, 6.395, 16.999], [1.121, 8.132, 15.596], [0.205, 2.29, 14.346], [5.046, 4.268, 19.432], [1.184, 7.203, 13.588], [10.025, 3.808, 19.371], [1.445, 9.998, 19.186], [5.99, 3.414, 13.74], [7.159, 7.295, 14.056], [6.624, 6.8, 17.829], [8.24, 7.098, 15.897], [4.769, 9.864, 15.994], [10.083, 3.488, 11.251], [8.815, 1.409, 13.024], [8.071, 2.984, 15.297], [1.824, 3.82, 14.258], [4.957, 1.794, 15.699], [10.233, 5.28, 15.528], [5.331, 4.469, 12.016], [8.203, 6.974, 19.851], [6.326, 1.159, 13.622]]}, "notes_on_the_results": {"known_limit": "Where our DFT code holds a lanthanide's 4f shell in the core, it uses pslibrary's PAW files with an added f projector. That projector was set by agreement with VASP, so a repeat in VASP isn't wholly independent. "}, "run_times": ["melt and quench of 2 cells with the learned potential PET-MAD, 64 runs (168 atoms): 2,068 to 5,717 s each on 4 vCPUs (AMD EPYC, Intel Xeon).", "r²SCAN relaxation in our DFT code, 128 runs (168 atoms): 324 to 1,745 s each on 16 vCPUs (AMD EPYC, Intel Xeon).", "HSE06 single point in our DFT code, 4 runs (168 atoms): 558 to 1,203 s each on 16 vCPUs (AMD EPYC, Intel Xeon)."]}